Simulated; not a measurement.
{"formula": "Mg2PN3", "space_group": "Cmc2_1", "property": "point defect", "of": {"defect": "O on N's site", "site": ["N", "8b", 0.1405, 0.1968, 0.5498]}, "method": {"name": "HSE06 supercell at one k-point, with the atoms held where r²SCAN left them after a search in PBEsol, and corrected for its size", "program": "VASP 6.6.1, with our DFT code for the band gap and the permittivities, and pydefect 0.10.1 for the correction", "known_error": "Twenty donors' levels were 0.13 eV from measured ones on average, but the eight deeper than 0.1 eV were 0.3 off and the worst 1.2."}, "notes": ["Only the nearest neighbours are listed, so longer bonds may be left out.", "The remaining notes are on the crystal's structure and ground state.", "The gap in r²SCAN is typically 20 to 30% too narrow, by our tests."], "caution": "Some of these results are doubtful; see the notes after them.", "structure": {"cell": {"a": 9.723, "b": 5.653, "c": 4.708}, "sites": [["Mg", "8b", 0.1633, 0.1662, 0], ["P", "4a", 0, 0.338, 0.478], ["N", "4a", 0, 0.3901, 0.1236], ["N", "8b", 0.1405, 0.1968, 0.5498]], "relaxed_in": "r²SCAN", "starting_structure": "a calculated one from the Materials Project"}, "values": {"host_band_gap_eV": 5.06, "stable_charges": [1, -1], "transition_levels": [{"charges": "+1/-1", "above_valence_band_eV": 3.44, "below_conduction_band_eV": 1.62}]}, "ground_state": {"method": "r²SCAN", "program": "our DFT code", "energy_above_hull_meV_per_atom": 0, "magnetic_order": "none"}, "notes_on_the_results": {"notes": ["Charges from +1 to −1 were calculated, in a supercell of 72 atoms whose images lie 9.7 Å apart. There, at one mean-value k-point, away from Γ, VASP relaxed ten defect structures with PBEsol, and then, with r²SCAN, the best at each charge that the defect held. A relaxation stops, often at its first step in the second functional, once it is predicted to gain under 4 meV more in the first or 8 meV in the second, and that gain is counted. One that runs out of steps may have up to 50 meV left. The size correction (after Kumagai and Oba) uses a static permittivity of 7.4 to 12.8 by axis. Of two sites it is on the one that is lowest at a charge of +1, by 0.87 eV in PBEsol. Its other charges were started only there, and on another site its levels may differ.", "VASP then ran HSE06 on four of the defect's structures and on the perfect cell, with the atoms held. Those are the states that were stable in r²SCAN or might become so, and the hybrid hasn't tested any other charge. The valence-band top is the perfect cell's highest level, moved by r²SCAN's step from its k-point to the true top, and the gap of 5.1 eV is HSE06's by our DFT code.", "As the Fermi level rises through the gap, the defect's charge goes from +1 to −1. (+1/−1) lies 3.44 eV above the valence-band top and 1.62 eV below the conduction-band bottom. It takes more than one electron at once (negative U), and there the charge 0 lies 1.00 eV higher.", "Counting from the valence-band top, the study from r²SCAN's energies, in the same gap, has (+1/−1) at 3.40 eV.", "At a charge of +1, it has 1 P at 1.64 Å and 3 Mg at 2.14 to 2.22 Å, where N had 1 P at 1.62 Å and 3 Mg at 2.07 to 2.14 Å. At a charge of −1, it has 4 Mg at 1.90 to 2.09 Å, where N had 1 P at 1.62 Å and 3 Mg at 2.07 to 2.14 Å, and lies 0.5 Å off the site, and one P atom has moved 1.0 Å away from the defect's site.", "HSE06 often makes so wide a gap too narrow, by a few tenths of an eV or, in the widest, by over 2 eV, so levels may lie further from one edge or both than is given, and one just inside the true gap may be missed."]}, "run_times": {"this_property": ["Our DFT code, r²SCAN single point (12 atoms, 72 k-points): 4 s on 4 vCPUs (AMD EPYC).", "Our DFT code, HSE06 single point with band energies (12 atoms, 48 k-points, bands at 5 k-points): 20 s on 16 vCPUs (AMD EPYC).", "Our DFT code, r²SCAN single point with band energies (12 atoms, 126 k-points, bands at 4 k-points): 8 s on 4 vCPUs (AMD EPYC).", "Our DFT code, r²SCAN DFPT Γ-point phonons, permittivity and Born charges with their ground state (12 atoms, 72 k-points, further k-points of its own for the field's response): 19 s on 16 vCPUs (Intel Xeon).", "pydefect, finite-size charge corrections, 14 runs: 2 to 3 s each on 4 vCPUs, summing to 29 s.", "Its runs, timed or not, include those on the perfect crystal, and the semilocal search for the defect's structures."]}}